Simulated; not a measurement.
{"formula": "Na3CeU2Se6", "space_group": "C2/m", "property": "magnetic ground state among collinear orders", "method": {"name": "r²SCAN+rVV10", "program": "dft", "known_error": "On compounds of Ce, Yb and the actinides in our tests, it told rightly whether a magnet has a net moment or is an antiferromagnet in 29 of 41, and gave moments to 30 of 43 that have no magnetic order. Its competing phases and elements may have used any of our builds. Put on one zero, their energies agreed within 0.13 meV per atom in nine of ten, but about one magnetic run in fifty ended in another state."}, "notes": ["The moments are spins alone, and a site's is that within a sphere whose radius is about 0.4 of its atom's shortest bond.", "A label such as Se1 counts that element's sites, in the structure's order.", "The values with spin–orbit coupling rest on a further run, with no atom moved and the spins started along c. All the others leave it out. A small change in Ce's spin doesn't show that the coupling matters little.", "r²SCAN leaves the 4f electron of trivalent Ce at the Fermi level, which can make an insulator a metal. A partly filled 4f shell has several states in r²SCAN, and a calculation can end in one that is up to 0.1 eV per atom above the lowest.", "A partly filled 5f shell has several states in r²SCAN, and a calculation can end in one that is up to 0.1 eV per atom above the lowest, with another gap and another ranking of the magnetic orders.", "The moments on uranium are the spins alone, without the orbital moment, which opposes the spin and is usually as large or larger. The real moments on uranium, and their order, may be quite different, or they may vanish.", "r²SCAN puts the filled 5f levels of uranium too high and the empty ones too low, so the real gap may be much wider than r²SCAN's.", "The ground state's two gaps alone don't show whether spin–orbit coupling has inverted the bands.", "With spin–orbit coupling a gap in r²SCAN+rVV10 is usually too narrow, unless the bands are inverted, so it needn't be nearer the real one than the gap without.", "The moment on Ce is the spin alone, without the orbital moment, which opposes the spin and is usually larger."], "caution": "Some of these results are doubtful; see the notes after them.", "structure": {"cell": {"a": 7.368, "b": 12.763, "c": 7.298, "beta": 109.67}, "sites": [["Na", "2a", 0, 0, 0], ["Na", "4g", 0, 0.334, 0], ["Ce", "2d", 0, 0.5, 0.5], ["U", "4h", 0, 0.167, 0.5], ["Se", "4i", 0.2434, 0, 0.7404], ["Se", "8j", 0.2484, 0.3317, 0.7403]], "relaxed_in": "r²SCAN+rVV10", "starting_structure": "a calculated one from the Alexandria database"}, "values": {"magnetic_order": "ferromagnetic", "kind_of_order_is_decided_in_this_method": false, "net_moment_μB_per_formula_unit": 7.0, "magnetisation_T": 0.25, "site_moments_μB": {"Ce": 1.09, "U": 2.64, "Se1": -0.03, "Se2": -0.03}, "with_spin_orbit": {"sizes_of_spin_moments_μB": {"Ce": 1.09, "U": 2.5}, "net_spin_moment_μB_per_formula_unit": 6.77}, "without_it_on_the_same_k_points": {"sizes_of_spin_moments_μB": {"Ce": 1.09, "U": 2.64}, "net_spin_moment_μB_per_formula_unit": 7.0}, "list_of_orders_from_another_structure_or_filling": [{"order": "parallel spins with another filling of the orbitals", "energy_meV_per_magnetic_atom": -22}, {"order": "spins opposed in 2/3 of the U–U pairs at 4.24 Å, half at 7.33 Å and 1/3 of the Ce–U pairs at 4.24 Å", "energy_meV_per_magnetic_atom": -17.5}, {"order": "spins opposed in 2/3 of the U–U pairs at 4.24 Å, 7/10 at 7.33 Å and 1/3 of the Ce–U pairs at 4.24 Å", "energy_meV_per_magnetic_atom": -17.2}, {"order": "parallel spins", "energy_meV_per_magnetic_atom": 0}, {"order": "spins opposed in all of the U–U pairs at 4.24 Å, 1/5 at 7.33 Å and half of the Ce–U pairs at 4.24 Å", "energy_meV_per_magnetic_atom": 28}]}, "ground_state": {"method": "r²SCAN+rVV10", "program": "dft", "energy_above_hull_meV_per_atom": 0}, "notes_on_the_results": {"notes": ["By their coarse meshes of k-points, the list's energies can be several meV off.", "The runs in the list of orders had another structure, spin state or filling of the orbitals than the ground state, so their energies don't measure the coupling of its spins.", "The magnetic order is undecided, since an order that lay near or below parallel spins in rougher runs has no final run on this structure. The values are for the lowest that has one.", "This is the lowest state found from 17 collinear starts. The list's distances and energies, per Ce or U atom, are from rougher runs with fewer k-points, on the structure to which parallel spins first relaxed. With the two compared states relaxed and with the full k-points, the best other state lies 18.7 meV per Ce or U atom higher. The list leaves out further states, from −14.7 up.", "Parallel spins gain 51 meV per Ce or U atom by a distortion that changes the crystal's symmetry, to which an opposed order led. Much of that gain may come from another filling of the f orbitals, and not from the atoms' moves.", "Another order, which lay 17.2 meV per Ce or U atom below parallel spins in the rougher runs, has no final run on this state's structure. So their lead may be smaller."]}}